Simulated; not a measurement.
{"formula": "BaIn2Ge2", "space_group": "I4/mmm", "property": "electric field gradients and quadrupole couplings", "method": {"name": "r²SCAN", "program": "dft", "known_error": "In our tests on 74 crystals, 83 quadrupole couplings of various elements lay typically 10% from the measured ones, and within 25% four times in five, though small ones can be far off."}, "notes": ["The gradients are for atoms at rest. Vzz is the tensor's principal value of largest size. A coupling is the size of eQVzz/h, for the isotope's tabulated quadrupole moment Q (Stone, IAEA, INDC(NDS)-0833, 2021).", "Spin–orbit coupling is left out, which can move the gradients at and beside In. In our tests it moved some heavy elements' by next to nothing, and Bi's in Bi₂Se₃ by over half."], "caution": "Some of these results are doubtful; see the notes after them.", "values": {"sites": {"Ba": {"Vzz_1e21_V_per_m2": -1.27, "asymmetry": 0.0, "isotope": "137Ba", "quadrupole_coupling_size_MHz": 7.27, "highest_NQR_line_MHz": 3.63}, "In": {"Vzz_1e21_V_per_m2": -4.55, "asymmetry": 0.0, "Vzz_axis": "along c (towards a neighbouring In)", "isotope": "115In", "quadrupole_coupling_size_MHz": 85.0, "highest_NQR_line_MHz": 14.2}, "Ge": {"Vzz_1e21_V_per_m2": -9.59, "asymmetry": 0.0, "isotope": "73Ge", "quadrupole_coupling_size_MHz": 45.5, "highest_NQR_line_MHz": 7.58}}}, "structure": {"cell": {"a": 5.039, "c": 10.684}, "sites": [["Ba", "2a", 0, 0, 0], ["In", "4e", 0, 0, 0.3666], ["Ge", "4d", 0, 0.5, 0.25]], "relaxed_in": "r²SCAN", "starting_structure": "a calculated one from the Open Quantum Materials Database"}, "ground_state": {"method": "r²SCAN", "program": "dft", "energy_above_hull_meV_per_atom": 44, "magnetic_order": "none"}, "notes_on_the_results": {"notes": ["At In, a coarser mesh of k-points changes the gradient by 6%.", "By Löwdin's projections, In's p orbital along the axis of Vzz holds 0.72 electrons, and the two across it 0.65 each on average. These counts move charge from anions to cations, so they compare only between sites with like neighbours, and to about 0.03 electron. In our tests an imbalance of under 0.2 electron followed the gradient poorly.", "At Ba and Ge, a coarser mesh of k-points may change the gradient by up to a quarter, or by 0.04 × 10²¹ V/m² where it is small.", "The remaining notes are on the crystal's structure and ground state.", "Another structure of this formula, one from Alexandria in space group P-3m1, lies 44 meV per atom below the crystal."]}, "run_times": {"this_property": ["r²SCAN single point with electric field gradients (5 atoms, 3,200 k-points): 15 s on 16 vCPUs (Intel Xeon).", "r²SCAN single point with electric field gradients (5 atoms, 1,600 k-points): 34 s on 4 vCPUs (Intel Xeon).", "r²SCAN single point (5 atoms, 800 k-points): 26 s on 4 vCPUs (Intel Xeon).", "Together these used 8.0 vCPU-minutes."]}}